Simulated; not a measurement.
{"formula": "C10H18O6", "space_group": "P2_1/c", "property": "spin–orbit splittings at the band edges", "method": {"name": "r²SCAN with spin–orbit coupling", "program": "dft", "known_error": "In our tests on 11 semiconductors with no atom heavier than tellurium, r²SCAN's split-off energies were typically 5% under the measured ones (in Carrier and Wei, arXiv:cond-mat/0403409), while its gaps are usually too narrow, and its spin splittings have had only one test against measurement (Sakano et al., arXiv:1205.3005)."}, "notes": ["The bands, and so the gap, were made self-consistent with spin–orbit coupling, with no atom moved.", "The crystal has an inversion, which with time reversal keeps every level twofold, so no band's spins are split.", "Coordinates of k are in the reciprocal axes of the conventional cell.", "The remaining notes are on the crystal's structure and ground state.", "In a crystal of molecules, the gap in r²SCAN+rVV10 was typically 35 to 45% narrower than by G₀W₀ in our tests."], "values": {"r²SCAN_gap_without_the_coupling_eV": 6.27, "r²SCAN_gap_with_the_coupling_eV": 6.27, "valence_top_at": "Γ", "conduction_bottom_at": "near k = (0.42, 0, 0.46)", "valence_spin_splitting_meV": 0, "valence_spin_splitting_coefficient_α_eV_Å": 0, "conduction_spin_splitting_meV": 0, "conduction_spin_splitting_coefficient_α_eV_Å": 0}, "structure": {"cell": {"a": 5.713, "b": 10.733, "c": 8.061, "beta": 89.46}, "sites": [["C", "4e", 0.0098, 0.0717, 0.0028], ["C", "4e", 0.0047, 0.6246, 0.6725], ["C", "4e", 0.2353, 0.1102, 0.0887], ["C", "4e", 0.2309, 0.5872, 0.7569], ["C", "4e", 0.2571, 0.0539, 0.2616], ["H", "4e", -0.0066, 0.7261, 0.6664], ["H", "4e", 0.1435, 0.0914, 0.7525], ["H", "4e", 0.1205, 0.0896, 0.3451], ["H", "4e", 0.1995, 0.7064, 0.4151], ["H", "4e", 0.2435, 0.212, 0.0965], ["H", "4e", 0.3605, 0.6092, 0.9836], ["H", "4e", 0.3852, 0.0806, 0.0133], ["H", "4e", 0.3811, 0.627, 0.6891], ["H", "4e", 0.4019, 0.5841, 0.2514], ["O", "4e", 0.1876, 0.6148, 0.4022], ["O", "4e", 0.2241, 0.6376, 0.921], ["O", "4e", 0.4751, 0.0882, 0.334]], "relaxed_in": "r²SCAN+rVV10", "starting_structure": "a measured one from the Crystallography Open Database"}, "ground_state": {"method": "r²SCAN+rVV10", "program": "dft", "energy_above_hull_meV_per_atom": 138, "magnetic_order": "none"}, "notes_on_the_results": {"notes": ["Without the coupling, neither edge is a threefold level that lies clear of the other bands, so no split-off energy is given.", "The remaining notes are on the crystal's structure and ground state.", "Its volume ends 6% smaller than in the measured structure from which it began. The calculation leaves out thermal and zero-point expansion."]}, "run_times": {"this_property": ["r²SCAN single point, 2 runs (68 atoms): 7 s (24 k-points) and 13 s (84 k-points) on 16 vCPUs.", "r²SCAN single point with band energies, 3 runs (68 atoms, 24 k-points): from 12 s (bands at 15 k-points) to 30 s (bands at 75 k-points) on 16 vCPUs (Intel Xeon), summing to 59 s.", "r²SCAN+SOC single point with band energies (68 atoms, 24 k-points, with a search for the band edges over many further k-points): 25 s on 16 vCPUs (Intel Xeon).", "Together these used 28 vCPU-minutes."]}}